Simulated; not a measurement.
{"formula": "K3MgCl5", "space_group": "I4/mcm", "property": "Bader charges", "method": {"name": "r²SCAN+rVV10, with Bader's analysis of the density", "program": "our DFT code", "known_error": "In our tests on over 100 crystals, our DFT code's and VASP's mean charges of an element differed by 0.01 e in the median, and by about 0.3 e at most, in perchlorates, where our DFT code's match a calculation with all the electrons."}, "notes": ["A Bader charge is not an oxidation state: in a salt it's usually smaller, and in an alloy it also counts how the atoms share the space.", "Our own script averages the atoms' charges, and gives any maximum of the density on a bond between two like atoms of a non-metal or metalloid to those atoms.", "The remaining notes are on the crystal's structure and ground state.", "The gap of a halide in r²SCAN+rVV10 is typically 25 to 35% too narrow, by our tests."], "structure": {"cell": {"a": 8.287, "c": 14.241}, "sites": [["K", "4a", 0, 0, 0.25], ["K", "8h", 0.1584, 0.6584, 0], ["Mg", "4b", 0, 0.5, 0.25], ["Cl", "4c", 0, 0, 0], ["Cl", "16l", 0.1538, 0.6538, 0.3514]], "relaxed_in": "r²SCAN+rVV10", "starting_structure": "a calculated one from the Alexandria database"}, "values": {"mean_charges_e": {"K": 0.87, "Mg": 1.71, "Cl": -0.86}, "mean_basin_volumes_Å3": {"K": 21.0, "Mg": 5.8, "Cl": 35.1}}, "ground_state": {"method": "r²SCAN+rVV10", "program": "our DFT code", "energy_above_hull_meV_per_atom": 39, "magnetic_order": "none"}, "run_times": {"this_property": ["Our DFT code, r²SCAN+rVV10 single point with Bader charges (18 atoms, 75 k-points): 29 s on 4 vCPUs (Intel Xeon)."]}}